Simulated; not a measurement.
{"formula": "Sc", "space_group": "P6_3/mmc", "property": "sound speeds, the Debye temperature, and rough estimates of the thermal conductivity", "method": {"name": "Christoffel's equation for sound, starting from the crystal as relaxed in PBE", "program": "dft", "run_in": "PBE", "by_quantity": ["Debye temperature, longitudinal speed of sound, transverse speed of sound: PBE, from the elastic constants"], "in_general": "The elastic constants, from strained cells in the ground state's own method, give the speeds and the Debye temperature. Cahill's model gives the conductivity of a glass, and Slack's formula a rough one for the crystal, with no scattering calculated and the anharmonicity guessed from Poisson's ratio. In our test on 51 measured crystals, with r²SCAN's elastic constants, Slack's was typically off by a factor of 2.6, either way. The ground state's own program gives the stresses. Our own scripts fit the elastic constants to them, and apply the published formulas."}, "values": {"longitudinal_sound_speed_of_a_polycrystal_in_km/s": 5.67, "shear_sound_speed_of_a_polycrystal_in_km/s": 3.25, "Debye_mean_of_the_sound_speeds_in_km/s": 3.61, "highest_sound_speed_in_any_direction_in_km/s": 5.79, "lowest_sound_speed_in_any_direction_in_km/s": 3.14, "acoustic_impedance_of_a_polycrystal_in_MRayl": 17.2, "Debye_temperature_from_the_elastic_constants_in_K": 369, "least_lattice_thermal_conductivity_at_300_K_by_Cahill's_model_in_W/(m_K)": 0.73, "lattice_thermal_conductivity_at_300_K_by_Slack's_formula_in_W/(m_K)": null}, "structure": {"cell": {"a": 3.32, "c": 5.162}, "sites": [["Sc", "2c", "1/3", "2/3", 0.25]], "relaxed_in": "PBE", "starting_structure": "a measured one from the Crystallography Open Database"}, "notes_on_the_results": {"notes": ["Sound, from the elastic constants by the DFT code's PBE: in a polycrystal 5.67 km/s lengthwise and 3.25 in shear, from a bulk modulus of 54.5 GPa, a shear modulus of 32.0 GPa and a density of 3.03 g/cm³. Its acoustic impedance is 17.2 MRayl.", "The three waves' speeds in km/s are 5.77, 3.22 and 3.14 along a; 5.79, 3.14 and 3.14 along c. Over all directions they range from 3.14 to 5.79.", "Debye temperature: 369 K, from a mean speed of 3.61 km/s, which is over the single crystal's directions and weights the slowest waves most.", "Cahill's model gives 0.73 W/(m K) at 300 K for the conductivity that its lattice would have as a glass, which is roughly the least that it could have.", "In PBE it is a metal, whose electrons carry and scatter heat, so Slack's estimate is left out."]}, "run_times": {"this_calculation": ["PBE relaxation in a fixed cell for the elastic constants, 2 runs (2 atoms, 10,000 k-points, 1 step): 4 s each on 4 vCPUs (AMD EPYC).", "PBE relaxation in a fixed cell for the elastic constants, 2 runs (2 atoms, 10,000 k-points, 3 steps): 14 to 20 s each on 16 vCPUs (AMD EPYC).", "Together these used 9.6 vCPU-minutes."]}}